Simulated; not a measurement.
{"formula": "ScTi2Al5", "space_group": "I4/mmm", "property": "vacancy", "of": {"defect": "Al vacancy", "site": ["Al", "2b", 0, 0, 0.5], "charge": 0}, "method": {"name": "r²SCAN supercell, relaxed in a fixed cell", "program": "dft", "known_error": "In 25 pure metals the vacancy's energy was 0.3 eV from the measured one on average and up to 1.1 eV off; no alloy or metallic compound was checked, and of magnetic compounds only two oxides, whose O vacancies were 0.3 and 0.9 eV too high."}, "notes": ["It is in a supercell of 72 atoms that repeats every 11.9 Å.", "In the compound the chemical potential of Al is at most its element's, and wherever it is lower, the vacancy costs less by as much.", "An element's sites are numbered in the order in which the structure lists them."], "structure": {"cell": {"a": 4.003, "c": 16.61}, "sites": [["Sc", "2a", 0, 0, 0], ["Ti", "4e", 0, 0, 0.2429], ["Al", "2b", 0, 0, 0.5], ["Al", "8g", 0, 0.5, 0.1289]], "relaxed_in": "r²SCAN", "starting_structure": "a calculated one from the Alexandria database"}, "values": {"formation_energy_with_its_atom_put_in_its_element_eV": 1.87, "the_same_with_no_atom_moved_eV": 1.89, "element_as": "fcc Al (space group Fm-3m)", "change_of_net_moment_muB": 0.0}, "ground_state": {"method": "r²SCAN", "program": "dft", "energy_above_hull_meV_per_atom": 22, "magnetic_order": "none"}, "notes_on_the_results": {"notes": ["Of the sites that DFT relaxed, the cheapest is Al1. The energy with no atom moved is rough, since it adds the gain by relaxing as found on the relaxation's coarser k-points.", "Relaxing moves the nearest atoms: 4 Sc by 0.03 Å inwards; 8 Al by 0.02 Å outwards.", "The final run's finer k-points raised the vacancy's energy by 0.27 eV, which is included. A learned potential (PET-OMat) gave DFT its first guesses, and found no other low minimum by pushing the atoms around this vacancy. Also relaxed: Al2, 0.85 eV higher (its largest move is Ti's 0.05 Å). That comparison is only on the relaxation's coarser k-points."]}, "run_times": {"this_property": ["The learned potential PET-OMat, relaxations of a supercell with a vacancy (71 atoms, 2 defect positions): 24 s on 16 vCPUs (Intel Xeon).", "r²SCAN relaxation in a fixed cell, 5 runs (16 k-points): from 15 s (72 atoms, 4 steps) to 97 s (71 atoms, spin-polarised, 4 steps) on 16 vCPUs, summing to 3.6 min.", "r²SCAN single point, 10 runs (71 atoms, spin-polarised): from 28 s to 3.7 min (both of those: 16 k-points) on 16 vCPUs (AMD EPYC), summing to 17 min.", "r²SCAN single point, 3 runs: from 5 s (8 atoms, 144 k-points) to 93 s (71 atoms, 16 k-points, spin-polarised) on 4 vCPUs (Intel Xeon), summing to 1.8 min.", "Together these used 5.6 vCPU-hours.", "Its runs, timed or not, include those on the perfect crystal, but not any shared ones behind its element's energy."]}}